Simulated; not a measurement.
{"formula": "CaMg30SnO32", "space_group": "P4/mmm", "property": "electric field gradients and quadrupole couplings", "method": {"name": "r²SCAN", "program": "dft", "known_error": "In our tests on 74 crystals, 83 quadrupole couplings of various elements lay typically 10% from the measured ones, and within 25% four times in five, though small ones can be far off."}, "notes": ["The gradients are for atoms at rest. Vzz is the tensor's principal value of largest size. A coupling is the size of eQVzz/h, for the isotope's tabulated quadrupole moment Q (Stone, IAEA, INDC(NDS)-0833, 2021). A site's number counts its element's sites in the structure's order.", "Spin–orbit coupling is left out, which can move the gradients at and beside Sn. In our tests it moved some heavy elements' by next to nothing, and Bi's in Bi₂Se₃ by over half.", "The remaining notes are on the crystal's structure and ground state.", "The gap in r²SCAN is typically 20 to 30% too narrow, by our tests."], "caution": "Some of these results are doubtful; see the notes after them.", "structure": {"cell": {"a": 8.539, "c": 8.537}, "sites": [["Ca", "1a", 0, 0, 0], ["Mg", "1b", 0, 0, 0.5], ["Mg", "1d", 0.5, 0.5, 0.5], ["Mg", "2e", 0, 0.5, 0.5], ["Mg", "2f", 0, 0.5, 0], ["Mg", "4j", 0.2488, 0.2488, 0], ["Mg", "4k", 0.2498, 0.2498, 0.5], ["Mg", "8s", 0.2527, 0, 0.2536], ["Mg", "8t", 0.2459, 0.5, 0.2548], ["Sn", "1c", 0.5, 0.5, 0], ["O", "2g", 0, 0, 0.2628], ["O", "2h", 0.5, 0.5, 0.2709], ["O", "4i", 0, 0.5, 0.2557], ["O", "4l", 0.26, 0, 0], ["O", "4m", 0.2511, 0, 0.5], ["O", "4n", 0.2309, 0.5, 0], ["O", "4o", 0.2471, 0.5, 0.5], ["O", "8r", 0.2502, 0.2502, 0.2499]], "relaxed_in": "r²SCAN", "starting_structure": "a calculated one from the Materials Project"}, "values": {"sites": {"Ca": {"Vzz_1e21_V_per_m2": 0.74, "asymmetry": 0.0, "isotope": "43Ca", "quadrupole_coupling_size_MHz": 0.734, "highest_NQR_line_MHz": 0.157}, "Mg1": {"Vzz_1e21_V_per_m2": -1.71, "asymmetry": 0.0, "Vzz_axis": "along c (towards a neighbouring O)", "isotope": "25Mg", "quadrupole_coupling_size_MHz": 8.24, "highest_NQR_line_MHz": 2.47}, "Mg2": {"Vzz_1e21_V_per_m2": -2.79, "asymmetry": 0.0, "Vzz_axis": "along c (towards a neighbouring O)", "isotope": "25Mg", "quadrupole_coupling_size_MHz": 13.4, "highest_NQR_line_MHz": 4.02}, "Mg3": {"Vzz_1e21_V_per_m2": -0.42, "asymmetry": 0.67, "Vzz_axis": "along c (towards a neighbouring O)", "isotope": "25Mg", "quadrupole_coupling_size_MHz": 2.04, "highest_NQR_line_MHz": 0.57}, "Mg4": {"Vzz_1e21_V_per_m2": 2.25, "asymmetry": 0.66, "Vzz_axis": "along c (towards a neighbouring O)", "isotope": "25Mg", "quadrupole_coupling_size_MHz": 10.8, "highest_NQR_line_MHz": 3.03}, "Mg5": {"Vzz_1e21_V_per_m2": 0.51, "asymmetry": 0.7, "Vzz_axis": "at right angles to c", "isotope": "25Mg", "quadrupole_coupling_size_MHz": 2.43, "highest_NQR_line_MHz": 0.676}, "Mg6": {"Vzz_1e21_V_per_m2": -0.087, "asymmetry": 0.4, "Vzz_axis": "at right angles to c", "isotope": "25Mg", "quadrupole_coupling_size_MHz": 0.419, "highest_NQR_line_MHz": 0.122}, "Mg7": {"Vzz_1e21_V_per_m2": -0.174, "asymmetry": 0.09, "Vzz_axis": "at 42° to its shortest bond (to O)", "isotope": "25Mg", "quadrupole_coupling_size_MHz": 0.839, "highest_NQR_line_MHz": 0.251}, "Mg8": {"Vzz_1e21_V_per_m2": 0.25, "asymmetry": 0.83, "Vzz_axis": "at 47° to its shortest bond (to O)", "isotope": "25Mg", "quadrupole_coupling_size_MHz": 1.2, "highest_NQR_line_MHz": 0.326}, "Sn": {"Vzz_1e21_V_per_m2": 1.19, "asymmetry": 0.0}, "O1": {"Vzz_1e21_V_per_m2": -2.63, "asymmetry": 0.0, "isotope": "17O", "quadrupole_coupling_size_MHz": 1.63, "highest_NQR_line_MHz": 0.488}, "O2": {"Vzz_1e21_V_per_m2": -1.28, "asymmetry": 0.0, "isotope": "17O", "quadrupole_coupling_size_MHz": 0.793, "highest_NQR_line_MHz": 0.238}, "O3": {"Vzz_1e21_V_per_m2": -0.58, "asymmetry": 0.52, "isotope": "17O", "quadrupole_coupling_size_MHz": 0.356, "highest_NQR_line_MHz": 0.102}, "O4": {"Vzz_1e21_V_per_m2": -2.94, "asymmetry": 0.28, "isotope": "17O", "quadrupole_coupling_size_MHz": 1.82, "highest_NQR_line_MHz": 0.538}, "O5": {"Vzz_1e21_V_per_m2": 0.47, "asymmetry": 0.72, "isotope": "17O", "quadrupole_coupling_size_MHz": 0.292, "highest_NQR_line_MHz": 0.081}, "O6": {"Vzz_1e21_V_per_m2": -1.42, "asymmetry": 0.41, "isotope": "17O", "quadrupole_coupling_size_MHz": 0.88, "highest_NQR_line_MHz": 0.256}, "O7": {"Vzz_1e21_V_per_m2": 0.65, "asymmetry": 0.34, "isotope": "17O", "quadrupole_coupling_size_MHz": 0.403, "highest_NQR_line_MHz": 0.118}, "O8": {"Vzz_1e21_V_per_m2": 0.076, "asymmetry": 0.7, "isotope": "17O", "quadrupole_coupling_size_MHz": 0.047, "highest_NQR_line_MHz": 0.013}}}, "ground_state": {"method": "r²SCAN", "program": "dft", "energy_above_hull_meV_per_atom": 83, "magnetic_order": "none"}, "notes_on_the_results": {"notes": ["Where the asymmetry is near 1, Vzz's sign and axis say little.", "The remaining notes are on the crystal's structure and ground state.", "Learned potentials relaxed some other structures of this formula and put them higher, and DFT didn't calculate them, so one may still be lower."]}, "run_times": {"this_property": ["r²SCAN single point with electric field gradients (64 atoms, 54 k-points): 30 s on 16 vCPUs (Intel Xeon)."]}}